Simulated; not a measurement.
{"formula": "Nb2FePtSn2", "space_group": "I-42d", "property": "phonon spectrum", "method": {"name": "harmonic phonons by finite displacements in r²SCAN", "program": "The DFT code for the forces and phonopy 4.13 for the interpolation, with our own scripts for the force constants and sums", "known_error": "In our tests of r²SCAN on insulators without moments, the highest optical frequency at Γ, without any longitudinal shift, was typically 1.3% from the measured one (91 crystals) and the entropy at 298 K 1.2% (62), with nine in ten within about 6 and 4%, but one soft polar mode was 30% too low."}, "notes": ["The force constants are from frozen waves at 4 distinct wavevectors, on a superlattice that is at least 12 Å across.", "The LO–TO splitting is from Born charges and ε∞ found by perturbation theory with r²SCAN.", "The optical frequencies at Γ are without the shift of the longitudinal modes.", "The sums over the modes are given whether or not the crystal survives to each temperature, and leave out anharmonicity and thermal expansion.", "An instability between the calculated wavevectors could be missed, as could a weak one to a uniform strain.", "The Debye temperature is that of a Debye spectrum with the same mean frequency, and can lie far from the usual one, which rests on the sound waves.", "The dispersion's lines are in the reciprocal axes of the conventional cell, and run from Γ up to the wave that doubles the primitive cell. A point with * is interpolated, which is least sure for the lowest branches, and can make a real mode imaginary. At ζ = 0 the longitudinal modes have their shift for that direction.", "Wavevectors q are in the reciprocal axes of the conventional cell.", "The values leave out spin–orbit coupling.", "The remaining notes are on the crystal's structure and ground state.", "In an intermetallic compound, boride, carbide or silicide of a transition metal, the gap in r²SCAN can be too wide as well as too narrow."], "values": {"has_imaginary_modes": false, "highest_frequency_cm-1": 312, "optical_frequencies_at_gamma_cm-1": [97, 97, 98, 103, 106, 121, 123, 129, 129, 149, 149, 153, 153, 172, 172, 190, 190, 194, 201, 201, 226, 230, 230, 230, 235, 239, 247, 248, 249, 249, 269, 269, 273], "highest_longitudinal_frequency_at_gamma_cm-1": 312, "frequencies_at_zone_boundary_cm-1": {"q = (0, 0, 1)": [58, 58, 69, 69, 97, 97, 99, 99, 115, 115, 132, 132, 157, 157, 162, 162, 166, 166, 176, 176, 200, 200, 221, 221, 229, 229, 230, 230, 238, 238, 243, 243, 283, 283, 291, 291], "q = (1/2, 0, 1/2)": [66, 73, 84, 86, 98, 98, 114, 116, 128, 129, 132, 141, 152, 158, 162, 164, 166, 176, 178, 187, 200, 200, 207, 212, 216, 218, 228, 228, 237, 238, 247, 248, 258, 265, 276, 312], "q = (1/2, 1/2, 0)": [85, 85, 94, 94, 99, 99, 111, 111, 143, 143, 159, 159, 162, 162, 166, 166, 178, 178, 182, 182, 189, 189, 206, 206, 211, 211, 219, 219, 232, 232, 242, 242, 274, 274, 283, 283]}, "dispersion_cm-1": {"(ζ, 0, 0)": {"ζ = 0": [0, 0, 0, 97, 97, 98, 103, 106, 121, 123, 129, 130, 149, 149, 153, 153, 172, 184, 190, 191, 194, 201, 201, 226, 231, 231, 231, 235, 239, 247, 248, 249, 251, 269, 273, 312], "ζ = 1/2*": [61, 66, 91, 92, 96, 97, 106, 118, 120, 132, 141, 147, 151, 155, 161, 165, 170, 176, 181, 186, 187, 203, 207, 209, 218, 222, 223, 236, 237, 238, 243, 249, 258, 271, 275, 311], "ζ = 1": [58, 58, 69, 69, 97, 97, 99, 99, 115, 115, 132, 132, 157, 157, 162, 162, 166, 166, 176, 176, 200, 200, 221, 221, 229, 229, 230, 230, 238, 238, 243, 243, 283, 283, 291, 291]}, "(ζ, ζ, 0)": {"ζ = 0": [0, 0, 0, 97, 97, 98, 103, 106, 121, 123, 129, 130, 149, 149, 153, 153, 172, 184, 190, 191, 194, 201, 201, 226, 231, 231, 231, 235, 239, 247, 248, 249, 251, 269, 273, 312], "ζ = 1/4*": [50, 52, 89, 99, 102, 102, 109, 110, 122, 129, 137, 140, 153, 154, 156, 161, 172, 179, 186, 192, 200, 200, 206, 209, 218, 220, 223, 227, 235, 240, 244, 252, 266, 266, 278, 301], "ζ = 1/2": [85, 85, 94, 94, 99, 99, 111, 111, 143, 143, 159, 159, 162, 162, 166, 166, 178, 178, 182, 182, 189, 189, 206, 206, 211, 211, 219, 219, 232, 232, 242, 242, 274, 274, 283, 283]}, "(0, 0, ζ)": {"ζ = 0": [0, 0, 0, 97, 97, 100, 103, 106, 121, 123, 129, 129, 149, 153, 153, 156, 172, 172, 190, 190, 195, 201, 201, 226, 231, 231, 231, 235, 247, 248, 249, 249, 269, 269, 273, 294], "ζ = 1/2*": [36, 36, 70, 85, 85, 100, 102, 113, 113, 113, 118, 130, 150, 155, 155, 162, 168, 168, 186, 194, 194, 208, 215, 215, 229, 229, 229, 236, 240, 241, 241, 246, 278, 278, 283, 294], "ζ = 1": [58, 58, 69, 69, 97, 97, 99, 99, 115, 115, 132, 132, 157, 157, 162, 162, 166, 166, 176, 176, 200, 200, 221, 221, 229, 229, 230, 230, 238, 238, 243, 243, 283, 283, 291, 291]}}, "density_of_states": {"bin_width_cm-1": 20, "percent_of_modes": [0, 0, 1, 4, 9, 9, 7, 9, 11, 8, 11, 13, 6, 6, 2, 2]}, "mean_frequency_cm-1": 178, "mean_frequency_by_element_cm-1": {"Nb": 187, "Fe": 241, "Pt": 134, "Sn": 158}, "debye_temperature_of_the_mean_frequency_K": 341, "widest_gap_cm-1": 0, "zero_point_energy_meV_per_atom": 33.0, "vibrational_free_energy_meV_per_atom": {"50 K": 33, "100 K": 30, "200 K": 13, "298 K": -15, "600 K": -143, "1000 K": -372}, "vibrational_entropy_J_per_K_mol_atoms": {"50 K": 2.5, "100 K": 9.6, "200 K": 22.6, "298 K": 31.6, "600 K": 48.4, "1000 K": 61.0}, "isochoric_heat_capacity_J_per_K_mol_atoms": {"50 K": 5.9, "100 K": 14.9, "200 K": 21.6, "298 K": 23.3, "600 K": 24.5, "1000 K": 24.8}, "isochoric_specific_heat_at_298_K_J_per_g_K": 0.208, "mean_on_site_force_constant_N_per_m": {"Nb": 205, "Fe": 202, "Pt": 237, "Sn": 197}, "rms_displacement_along_one_axis_at_298_K_Å": {"Nb": 0.062, "Fe": 0.064, "Pt": 0.06, "Sn": 0.065}, "rms_displacement_along_one_axis_at_0_K_Å": {"Nb": 0.033, "Fe": 0.038, "Pt": 0.028, "Sn": 0.032}, "rms_displacement_by_axis_at_298_K_Å": {"Nb": {"c": 0.062, "perpendicular to c": 0.062}, "Fe": {"c": 0.063, "perpendicular to c": 0.064}, "Pt": {"c": 0.06, "perpendicular to c": 0.06}, "Sn": {"c": 0.065, "perpendicular to c": 0.065}}}, "structure": {"cell": {"a": 6.118, "c": 12.12}, "sites": [["Nb", "8d", 0.2327, 0.25, 0.125], ["Fe", "4a", 0, 0, 0], ["Pt", "4b", 0, 0, 0.5], ["Sn", "8d", 0.7611, 0.25, 0.125]], "relaxed_in": "r²SCAN", "starting_structure": "a calculated one from the Open Quantum Materials Database"}, "ground_state": {"method": "r²SCAN", "program": "dft", "energy_above_hull_meV_per_atom": 0, "magnetic_order": "none"}, "notes_on_the_results": {"notes": ["The zone's boundary is listed only where a wave doubles the cell. The softest mode there has 40% of its kinetic energy on Sn, 27% on Nb and 25% on Pt, and moves the atoms mostly perpendicular to c.", "The spectrum has no gap wider than 6 cm⁻¹."]}, "run_times": {"this_property": ["r²SCAN single point (12 atoms, 256 k-points): 34 s on 4 vCPUs (AMD EPYC).", "r²SCAN single point, 47 runs: from 22 s (12 atoms, 256 k-points) to 79 s (24 atoms, 128 k-points) on 16 vCPUs, summing to 43 min.", "r²SCAN DFPT permittivity and Born charges with their ground state (12 atoms, 5×5×5 k-mesh, 7×7×7 k-mesh for the density and further k-points of its own for the field's response): 69 s on 16 vCPUs (AMD EPYC).", "phonopy, phonon spectrum and thermal properties from given force constants (12 atoms): 4 s on 4 vCPUs (AMD EPYC).", "phonopy, phonon density of states from given force constants (12 atoms): 2 s on 4 vCPUs (AMD EPYC).", "phonopy, phonon dispersion from given force constants (12 atoms): 2 s on 4 vCPUs (AMD EPYC).", "Together these used 12 vCPU-hours."]}}